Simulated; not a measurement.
{"formula": "Y2Ge", "space_group": "P-62m", "property": "magnetic moments under pressure", "method": {"name": "r²SCAN, from cells of slightly less and more volume with the shape and atoms relaxed, at 0 K", "program": "dft", "known_error": "In our tests of r²SCAN on three strongly magnetic metals, the net moment's fall with pressure was within 12% of the measured one in two of them, but three times too small in YFe₂, and in 29 crystals whose d ln m/d ln V was 1 or more, another meta-GGA found no magnetic order in half, and typically differed by a factor of two in the rest."}, "notes": ["The remaining notes are on the crystal's structure and ground state.", "r²SCAN can give a metal moments that are too large, or that the real one lacks, and can choose the wrong order."], "structure": {"cell": {"a": 7.931, "c": 4.27}, "sites": [["Y", "3f", 0.4097, 0, 0], ["Y", "3g", 0.7452, 0, 0.5], ["Ge", "1a", 0, 0, 0], ["Ge", "2d", "1/3", "2/3", 0.5]], "relaxed_in": "r²SCAN", "starting_structure": "a calculated one from the Open Quantum Materials Database"}, "values": {"log_moment_slope_with_log_volume": 0.13, "hydrostatic_bulk_modulus_GPa": 68.4}, "ground_state": {"method": "r²SCAN", "program": "dft", "energy_above_hull_meV_per_atom": 38, "magnetic_order": "ferromagnetic"}, "notes_on_the_results": {"notes": ["With 2% less and more volume (steps of 0.02 in ln V), and the shape and atoms relaxed, in the same magnetic order, the pressure changes by +1.42 and −1.31 GPa, which is a bulk modulus of 68.4 GPa. Each 1% of volume changes a by 0.30% and c by 0.39%.", "The integral of the spin density's size, which is 0.72 μB per atom, changes by −0.28% when squeezed and by +0.26% when stretched, so d ln m/d ln V is 0.13. The net moment changes by −0.002 and +0.001 μB per formula unit."]}, "run_times": {"this_property": ["r²SCAN relaxation in a fixed cell, 5 runs (9 atoms, 588 k-points, spin-polarised, 2 steps): 28 to 34 s each on 16 vCPUs (AMD EPYC), summing to 2.5 min."]}}